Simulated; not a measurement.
{"material": "amorphous SiO₂/largely crystalline HfO₂ with an oxide layer of 75% Dy and 25% Nb", "family": "dipole layers between amorphous silica and largely crystalline hafnia", "design": {"dopant": "Dy", "codopant": "Nb", "share": 25}, "added_cations_1e14_per_cm2": {"Dy": 5.44, "Nb": 1.81}, "method": "Learned potentials made this structure. NEP89 quenched the two films, and PET-MAD relaxed them, and then, with every mass set to 25 u, melted the middle of the stack at 5000 K, held it at 3200 K for 4.5 ps, cooled it to 1400 K in 9 ps and then to 100 K, and relaxed it. r²SCAN in our DFT code at 500 eV (PAW, Γ point, dipole correction) then relaxed it for up to 12 steps, towards 0.12 eV/Å. Atoms tagged 0 stayed where the potentials put them, and those tagged 2 moved as one body. The undoped stacks' and crystalline oxides' values were calculated beforehand in our DFT code, with the same PAW files. A threshold shift is the vacuum step of a blank, which is the same stack with a layer of HfO₂, less this stack's. The learned potential is poor for open 4f shells, so it melted Y in place of Dy, and only the DFT relaxation tells the two apart. There Dy is trivalent, with its 4f electrons held in the core, so their levels are left out of the gap.", "check_against_measurements": "This method missed its check: for six elements, differences between mean shifts were 0.32 V off, where 0.25 was allowed and predicting no change gives 0.44. That supports a large change's direction, and not its size. The other quantities are unchecked. Measured with Dy alone, in other stacks: about −0.25 V from a 1 nm cap, of which an unknown share reached the interface (Van Elshocht et al., Journal of Vacuum Science and Technology B 27, 209, 2009). No measured shift was compared for Nb.", "limits": "There is no silicon channel, gate metal or fixed charge, and the layer was put at the interface by hand. The potentials have no explicit long-range electrostatics. PET-MAD's energies favour large dipoles more than r²SCAN's do, so it probably exaggerates differences between layers. The slab's free faces can set its gap. The melt's height is fixed by an assumed volume for each oxide, which the added thickness mostly repeats.", "note": "This is one small glass. Its step scatters from glass to glass by 0.6 to 1.2 V, depending on the layer, so only the mean of many is a prediction. A state's shares are as our DFT code divides it among the atoms, and another division would give other shares.", "caution": "Some of these results are doubtful; see the notes after them.", "zero_of_the_shifts": "The blank only adds HfO₂ to HfO₂, which should shift nothing, yet its vacuum step lies 0.26 ± 0.05 V from that of the stack with no layer, for an unknown cause. So the zero of these shifts is unsure by about that much, and those from the blank were mostly more negative than the measured ones.", "threshold_shift_of_all_cells_V": {"mean": -0.32, "standard_error": 0.066, "cells": 128, "mean_from_the_stack_with_no_layer": -0.056}, "r2SCAN": {"vacuum_step_hafnia_less_silica_eV": -3.101, "slab_gap_eV": 2.478, "highest_filled_state_shares": {"Si": 0.04, "O": 0.95, "Hf": 0.0, "Nb": 0.0, "Dy": 0.01}, "lowest_empty_state_shares": {"Si": 0.0, "O": 0.33, "Hf": 0.07, "Nb": 0.59, "Dy": 0.0}, "threshold_shift_V": 1.235, "largest_force_left_eV_per_angstrom": 0.416, "dopants": {"Dy": {"effective_coordination_number": 5.25, "oxygen_bond_angstrom": 2.276, "share_of_its_oxygens_on_Si": 0.63, "share_of_its_oxygens_on_Hf": 0.41}, "Nb": {"effective_coordination_number": 5.27, "oxygen_bond_angstrom": 1.954, "share_of_its_oxygens_on_Si": 0.08, "share_of_its_oxygens_on_Hf": 0.83}}, "Si_O_Si_bridges": 39, "oxygens_on_one_Si": 18, "O_O_bonds": 0}, "structure_from_the_learned_potentials": {"cell_angstrom": [10.5, 10.5, 29.0], "elements": "Si O O O O Si O Si O O O O O O O O Si O O O O Si Si O Si Si Si Si O O O O O O O O O Si O O O Si Si O O O Si O Si Si Si Si O O Si O O O O O O O Si Si O O Si Si O Si O O O O O O O Hf O O O O O O Hf Hf Hf Hf Hf Hf Hf O O Hf Hf Hf Hf Hf Hf Hf Hf Hf Hf O O O O O Hf O O O Hf O O Hf O O O O O O O O O O O O O Hf O O Hf O O O O O Hf O O O O O O Nb O Dy O O Dy O Nb O O O O Dy O Dy Dy O O O Dy O", "tags": "0000011001100101111111111000100010000001101111100111010010010100111111102211121211121211122221211111122122122111212211122212221222112222111221121111111111111111111111", "positions_angstrom": [[9.438, 1.567, 7.168], [3.667, 6.087, 7.328], [10.252, 8.343, 5.548], [7.912, 2.169, 7.321], [0.241, 3.894, 8.449], [4.483, 8.832, 14.388], [7.456, 3.651, 12.81], [0.986, 3.529, 7.076], [6.335, 0.138, 7.083], [4.368, 2.822, 10.844], [4.577, 0.096, 10.563], [3.45, 8.221, 8.851], [4.907, 9.695, 5.191], [1.694, 2.381, 9.987], [9.073, 8.654, 8.047], [8.544, 1.575, 16.084], [2.399, 6.42, 13.921], [6.999, 5.897, 11.517], [1.111, 5.467, 10.309], [4.502, 9.836, 13.074], [2.883, 8.664, 11.437], [6.329, 7.036, 10.55], [8.218, 4.958, 12.136], [3.506, 7.51, 14.371], [10.235, 5.012, 9.564], [6.342, 1.71, 7.438], [2.511, 9.424, 8.261], [1.383, 8.343, 5.751], [1.9, 2.337, 12.88], [2.467, 2.821, 7.198], [5.47, 8.047, 7.131], [5.261, 2.635, 6.622], [0.98, 7.286, 13.843], [9.355, 0.16, 6.388], [1.267, 4.969, 6.402], [10.402, 2.577, 6.312], [9.43, 6.233, 8.788], [3.481, 10.419, 5.603], [10.253, 1.352, 8.562], [1.716, 10.273, 9.347], [5.342, 6.48, 9.346], [2.72, 5.62, 6.081], [6.61, 2.248, 12.901], [9.225, 4.57, 10.862], [5.895, 1.793, 8.971], [5.469, 8.123, 11.386], [8.819, 0.773, 14.572], [7.583, 8.795, 5.802], [6.082, 9.27, 6.267], [5.286, 1.59, 10.441], [4.334, 9.29, 11.498], [9.05, 7.722, 9.342], [2.229, 6.995, 5.317], [0.27, 0.724, 11.314], [9.071, 9.065, 6.459], [2.196, 9.582, 5.032], [10.052, 1.415, 13.8], [1.453, 8.596, 7.357], [3.56, 4.339, 5.415], [7.512, 7.819, 9.818], [3.37, 10.364, 7.243], [10.034, 8.135, 10.516], [4.518, 7.212, 8.14], [3.714, 2.834, 6.102], [8.984, 5.589, 13.462], [7.442, 1.191, 13.865], [0.829, 1.095, 12.797], [6.957, 1.248, 16.514], [3.797, 6.122, 18.112], [0.831, 1.085, 9.779], [6.564, 1.535, 11.463], [3.457, 1.497, 5.172], [0.315, 9.827, 21.941], [3.82, 2.053, 22.149], [3.682, 9.815, 15.415], [1.322, 0.465, 16.729], [6.38, 10.349, 16.134], [7.318, 0.58, 23.53], [5.524, 3.454, 20.321], [7.314, 9.826, 21.943], [0.333, 2.778, 18.355], [3.784, 8.583, 18.372], [2.148, 3.403, 20.333], [5.566, 6.987, 23.961], [7.14, 4.909, 19.953], [3.818, 0.579, 23.528], [8.916, 2.906, 17.926], [7.387, 10.208, 19.811], [2.034, 7.296, 18.525], [2.066, 8.418, 22.426], [9.067, 3.171, 22.445], [9.065, 4.545, 23.914], [2.068, 1.73, 23.965], [7.333, 8.604, 15.953], [5.567, 8.417, 22.425], [0.275, 10.146, 19.92], [2.114, 1.754, 17.837], [5.425, 2.262, 18.636], [5.497, 7.398, 18.588], [3.705, 4.81, 19.86], [3.796, 10.044, 19.764], [7.316, 5.837, 23.54], [3.816, 5.838, 23.539], [0.125, 8.963, 18.32], [9.066, 6.986, 23.96], [5.565, 9.792, 23.892], [7.661, 6.616, 19.153], [2.064, 4.545, 23.914], [5.568, 3.169, 22.446], [5.635, 8.732, 20.213], [8.895, 9.711, 15.002], [1.96, 0.695, 19.646], [0.316, 5.836, 23.538], [10.351, 6.409, 19.061], [3.815, 4.577, 21.96], [0.318, 0.58, 23.528], [9.132, 0.787, 19.807], [7.293, 1.319, 18.169], [2.72, 2.788, 16.064], [0.316, 4.578, 21.959], [5.566, 4.545, 23.914], [7.317, 4.579, 21.959], [2.026, 8.702, 20.251], [0.317, 2.056, 22.15], [9.07, 9.79, 23.893], [2.065, 6.986, 23.959], [1.97, 5.278, 15.049], [3.817, 7.301, 22.144], [0.316, 7.3, 22.142], [9.067, 8.416, 22.426], [6.348, 6.889, 16.824], [9.036, 3.898, 19.871], [2.069, 3.169, 22.445], [9.068, 1.729, 23.967], [7.316, 7.3, 22.142], [7.319, 2.055, 22.151], [8.989, 7.375, 16.553], [5.394, 5.991, 20.053], [0.611, 4.53, 19.668], [5.57, 1.73, 23.968], [2.068, 9.792, 23.894], [2.102, 5.968, 20.16], [8.994, 8.722, 20.289], [3.812, 9.826, 21.94], [5.186, 2.418, 13.622], [9.163, 7.697, 18.476], [1.639, 10.438, 13.603], [6.694, 4.774, 16.12], [1.565, 4.963, 17.842], [3.982, 0.905, 18.164], [1.244, 7.393, 11.451], [4.612, 4.961, 15.734], [3.048, 4.586, 16.566], [1.414, 7.402, 16.654], [5.613, 0.749, 20.032], [7.452, 8.984, 18.124], [5.98, 8.277, 14.58], [3.475, 1.339, 14.243], [6.944, 3.933, 18.213], [2.554, 3.787, 11.244], [1.494, 9.224, 15.454], [5.951, 2.489, 16.426], [3.832, 3.516, 18.245], [8.985, 4.328, 16.561], [10.235, 5.94, 15.292], [2.652, 5.734, 12.517]]}, "structure_after_r2SCAN": {"cell_angstrom": [10.5, 10.5, 29.0], "elements": "Si O O O O Si O Si O O O O O O O O Si O O O O Si Si O Si Si Si Si O O O O O O O O O Si O O O Si Si O O O Si O Si Si Si Si O O Si O O O O O O O Si Si O O Si Si O Si O O O O O O O Hf O O O O O O Hf Hf Hf Hf Hf Hf Hf O O Hf Hf Hf Hf Hf Hf Hf Hf Hf Hf O O O O O Hf O O O Hf O O Hf O O O O O O O O O O O O O Hf O O Hf O O O O O Hf O O O O O O Nb O Dy O O Dy O Nb O O O O Dy O Dy Dy O O O Dy O", "tags": "0000011001100101111111111000100010000001101111100111010010010100111111102211121211121211122221211111122122122111212211122212221222112222111221121111111111111111111111", "positions_angstrom": [[9.438, 1.567, 7.168], [3.667, 6.087, 7.328], [10.252, 8.343, 5.548], [7.912, 2.169, 7.321], [0.241, 3.894, 8.449], [4.749, 8.906, 14.2], [7.531, 3.761, 12.961], [0.986, 3.529, 7.076], [6.335, 0.138, 7.083], [4.602, 2.934, 10.872], [4.76, 0.204, 10.49], [3.45, 8.221, 8.851], [4.907, 9.695, 5.191], [1.868, 2.368, 9.837], [9.073, 8.654, 8.047], [9.086, 1.642, 15.838], [2.818, 6.524, 13.523], [6.982, 5.922, 11.54], [1.157, 5.509, 10.222], [4.726, 9.995, 12.96], [2.987, 8.881, 11.413], [6.338, 7.054, 10.534], [8.245, 5.075, 12.173], [3.999, 7.49, 13.976], [10.261, 5.042, 9.552], [6.342, 1.71, 7.438], [2.511, 9.424, 8.261], [1.383, 8.343, 5.751], [2.205, 2.432, 12.663], [2.467, 2.821, 7.198], [5.47, 8.047, 7.131], [5.261, 2.635, 6.622], [1.333, 7.267, 13.577], [9.355, 0.16, 6.388], [1.267, 4.969, 6.402], [10.402, 2.577, 6.312], [9.43, 6.233, 8.788], [3.481, 10.419, 5.603], [10.253, 1.352, 8.562], [1.712, 10.24, 9.352], [5.342, 6.482, 9.35], [2.72, 5.62, 6.081], [6.78, 2.282, 12.875], [9.285, 4.677, 10.945], [5.987, 1.894, 8.961], [5.524, 8.192, 11.331], [9.259, 0.96, 14.3], [7.583, 8.795, 5.802], [6.082, 9.27, 6.267], [5.475, 1.683, 10.442], [4.465, 9.418, 11.427], [9.073, 7.728, 9.337], [2.229, 6.995, 5.317], [0.352, 0.85, 11.213], [9.071, 9.065, 6.459], [2.196, 9.582, 5.032], [10.327, 1.823, 13.526], [1.453, 8.596, 7.357], [3.56, 4.339, 5.415], [7.544, 7.802, 9.824], [3.37, 10.364, 7.243], [10.083, 8.135, 10.49], [4.518, 7.212, 8.14], [3.714, 2.834, 6.102], [8.844, 5.716, 13.599], [7.745, 1.306, 13.834], [1.07, 1.272, 12.594], [7.439, 1.341, 16.086], [4.396, 6.295, 17.609], [0.911, 1.129, 9.683], [6.812, 1.644, 11.408], [3.457, 1.497, 5.172], [0.912, 10.086, 21.476], [4.417, 2.313, 21.685], [3.814, 9.751, 15.225], [1.822, 0.817, 16.352], [6.857, 10.399, 15.862], [7.916, 0.84, 23.065], [6.104, 3.675, 19.886], [7.911, 10.086, 21.478], [0.9, 2.978, 18.038], [4.412, 8.74, 17.975], [2.752, 3.636, 19.871], [6.163, 7.247, 23.496], [7.76, 5.059, 19.479], [4.415, 0.839, 23.064], [9.458, 2.896, 17.652], [7.909, 10.398, 19.335], [2.659, 7.493, 18.095], [2.664, 8.678, 21.961], [9.664, 3.431, 21.981], [9.662, 4.805, 23.45], [2.665, 1.99, 23.5], [7.835, 8.697, 15.5], [6.164, 8.677, 21.961], [0.875, 10.376, 19.423], [2.682, 2.066, 17.476], [6.002, 2.464, 18.207], [6.152, 7.569, 18.114], [4.316, 5.034, 19.411], [4.38, 10.262, 19.296], [7.913, 6.097, 23.075], [4.413, 6.097, 23.075], [0.756, 9.195, 17.796], [9.663, 7.246, 23.496], [6.162, 10.051, 23.428], [8.305, 6.782, 18.737], [2.662, 4.805, 23.45], [6.165, 3.429, 21.982], [6.279, 8.941, 19.754], [9.469, 9.886, 14.63], [2.559, 0.912, 19.246], [0.913, 6.096, 23.074], [10.946, 6.628, 18.625], [4.412, 4.837, 21.496], [0.915, 0.84, 23.064], [9.727, 1.029, 19.192], [7.749, 1.373, 17.775], [3.327, 2.995, 15.729], [0.913, 4.838, 21.494], [6.163, 4.805, 23.449], [7.914, 4.839, 21.495], [2.594, 8.925, 19.792], [0.914, 2.315, 21.685], [9.667, 10.05, 23.429], [2.662, 7.246, 23.494], [2.584, 5.334, 14.658], [4.414, 7.561, 21.679], [0.913, 7.56, 21.677], [9.664, 8.676, 21.961], [7.035, 6.97, 16.382], [9.634, 4.048, 19.578], [2.666, 3.429, 21.981], [9.665, 1.989, 23.503], [7.913, 7.56, 21.678], [7.916, 2.315, 21.686], [9.661, 7.62, 16.151], [6.016, 6.191, 19.563], [1.183, 4.735, 19.196], [6.167, 1.99, 23.503], [2.665, 10.052, 23.429], [2.713, 6.19, 19.681], [9.614, 8.988, 19.819], [4.409, 10.085, 21.476], [5.373, 2.324, 13.58], [9.735, 7.913, 18.058], [1.738, 10.582, 13.463], [7.515, 4.858, 15.331], [2.098, 5.143, 17.346], [4.537, 1.115, 17.734], [1.44, 7.5, 11.202], [5.334, 5.077, 15.279], [3.792, 4.81, 16.123], [1.97, 7.493, 16.257], [6.153, 0.957, 19.642], [8.01, 9.09, 17.694], [6.302, 8.471, 14.335], [3.616, 1.332, 14.142], [7.613, 3.973, 17.847], [2.745, 3.861, 11.014], [1.467, 9.418, 15.292], [6.536, 2.649, 16.047], [4.429, 3.733, 17.827], [9.625, 4.376, 16.281], [10.987, 5.945, 15.366], [2.986, 5.878, 12.092]]}, "notes_on_the_results": {"known_limit": "Where our DFT code holds a lanthanide's 4f shell in the core, it uses pslibrary's PAW files with an added f projector. That projector was set by agreement with VASP, so a repeat in VASP isn't wholly independent. "}, "run_times": ["melt and quench of 2 cells with the learned potential PET-MAD, 64 runs (166 atoms): 2,020 to 5,031 s each on 4 vCPUs (AMD EPYC, Intel Xeon).", "r²SCAN relaxation in our DFT code, 128 runs (166 atoms): 117 to 952 s each on 16 vCPUs (AMD EPYC, Intel Xeon).", "HSE06 single point in our DFT code, 4 runs (166 atoms): 514 to 1,185 s each on 16 vCPUs (AMD EPYC, Intel Xeon)."]}